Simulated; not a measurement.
{"formula": "Ba5Ag2Bi", "space_group": "I4/mcm", "property": "relaxed structure and formation energy", "method": {"name": "r²SCAN", "program": "dft", "known_error": "On alloys and other crystals with few anions or none in our tests, it missed measured formation enthalpies by 0.05 eV per atom and volumes by 1.5% on average. Its competing phases and elements may have used any of our builds. Put on one zero, their energies agreed within 0.13 meV per atom in nine of ten, but about one magnetic run in fifty ended in another state."}, "notes": ["A learned potential took the relaxation's first steps, and DFT finished it. No distortion of lower symmetry was looked for, except any that an order of spins or orbitals brings, so the crystal may be unstable against one.", "The hull is built from a list of measured and predicted phases of these elements, in the same method. Most of those were relaxed by a learned potential and then loosely by DFT, which in a few left the potential's cell as it was.", "In our tests the cohesive energies of 22 transition metals missed by 0.4 eV per atom on average, and a compound carries its elements' errors in proportion.", "Without spin–orbit coupling, which lowers free atoms of Tl, Pb, Bi and Po, the cohesive energy is too high.", "The states at the Fermi level are averaged over about 0.1 eV.", "A label such as Ba1 counts that element's sites, in the structure's order.", "The formation energy is relative to bcc Ba, fcc Ag and rhombohedral Bi.", "Our list of phases has no other structure of this formula, so none was compared.", "r²SCAN can give a metal moments that are too large, or that the real one lacks, and can choose the wrong order."], "caution": "Some of these results are doubtful; see the notes after them.", "structure": {"cell": {"a": 9.136, "c": 15.831}, "sites": [["Ba", "4c", 0, 0, 0], ["Ba", "16l", 0.166, 0.666, 0.1444], ["Ag", "8h", 0.3801, 0.8801, 0], ["Bi", "4a", 0, 0, 0.25]], "relaxed_in": "r²SCAN", "before_relaxation": {"source": "a calculated one from the Alexandria database", "space_group": "I4/mcm", "cell": {"a": 9.219, "c": 15.898}, "sites": [["Ba", "4c", 0, 0, 0], ["Ba", "16l", 0.1676, 0.6676, 0.1432], ["Ag", "8h", 0.3801, 0.8801, 0], ["Bi", "4a", 0, 0, 0.25]]}}, "values": {"formation_energy_eV_per_atom": -0.491, "energy_above_hull_meV_per_atom": null, "cohesive_energy_eV_per_atom": 2.77, "band_gap_eV": 0.0, "states_at_fermi_level_per_eV_per_atom": 0.54, "unenhanced_sommerfeld_coefficient_mJ_per_K2_per_mol_of_atoms": 1.28, "density_g_per_cm3": 5.59, "volume_Å3_per_atom": 41.29, "magnetic_order": "ferromagnetic", "kind_of_order_is_decided_in_this_method": false, "net_moment_μB_per_formula_unit": 0.34, "formation_energy_with_spin_orbit_eV_per_atom": -0.484, "band_gap_with_spin_orbit_eV": 0.0, "states_at_fermi_level_with_spin_orbit_per_eV_per_atom": 0.56, "dimensions_of_bonding": 3, "is_polar": false, "nearest_neighbours_Å": {"Ag–Ag": 3.1, "Ba–Ag": 3.5, "Ba–Bi": 3.79}, "neighbours": {"Ba1": "4 Ag at 3.64 Å, 2 Bi at 3.96 Å and 8 Ba at 4.10 Å", "Ba2": "3 Ag (2 at 3.50 and 1 at 3.59 Å), 2 Bi at 3.79 Å and 7 Ba at 3.98 to 4.57 Å", "Ag": "1 Ag at 3.10 Å and 8 Ba (4 at 3.50, 2 at 3.59 and 2 at 3.64 Å)", "Bi": "10 Ba (8 at 3.79 and 2 at 3.96 Å)"}, "lowest_mixture_of_other_formulas": null, "energy_above_that_mixture_meV_per_atom": null}, "notes_on_the_results": {"notes": ["The values with spin–orbit coupling rest on a further run, with no atom moved and the spins started along c. All the others leave it out. The coupling's change in the states at the Fermi level is only rough, above all near a band's edge, since its tetrahedra aren't corrected for the bands' curvature.", "The relaxed crystal is itself among the listed phases, one from Alexandria.", "The magnetic order is undecided, since a rougher run with opposed spins, which are slight within the atomic spheres, ended near or below parallel spins and wasn't followed up.", "A distortion to a lower symmetry strains the crystal by up to 0.7% and shifts atoms by up to 0.02 Å, which is averaged out in the structure that is given."]}, "run_times": {"relaxation_and_ground_state": ["The learned potential PET-MAD, first guess at the structure, which DFT may not use (16 atoms): 16 s on 4 vCPUs (AMD EPYC).", "r²SCAN single point, 2 runs (16 atoms): 18 s (75 k-points, light settings) and 41 s (16 k-points, spin-polarised) on 4 vCPUs (Intel Xeon).", "r²SCAN single point, 7 runs (16 atoms, 75 k-points, spin-polarised, light settings): 9 to 95 s each on 16 vCPUs, summing to 3.4 min.", "r²SCAN relaxation, 7 runs (16 atoms): from 16 s (128 k-points, 2 steps) to 61 s (128 k-points, spin-polarised, 2 steps) on 16 vCPUs, summing to 4.3 min.", "r²SCAN single point with band energies (16 atoms, 128 k-points, bands at 81 k-points, spin-polarised): 85 s on 16 vCPUs (AMD EPYC).", "r²SCAN single point with density of states (16 atoms, 32 k-points, 256-point k-mesh for the density of states, spin-polarised): 37 s on 16 vCPUs (AMD EPYC).", "r²SCAN+SOC single point with density of states (16 atoms, 32 k-points, 256-point k-mesh for the density of states): 1.9 min on 16 vCPUs (AMD EPYC).", "Together these used 3.2 vCPU-hours."]}}